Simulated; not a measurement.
{"formula": "SrPdTe", "space_group": "P6_3/mmc", "property": "refractive index and optical absorption", "method": {"name": "r²SCAN+rVV10 by independent particles, moved to HSE06's gap, without excitons, local fields, phonons or spin–orbit coupling", "program": "dft"}, "notes": ["The remaining notes are on the crystal's structure and ground state.", "Without spin–orbit coupling, a narrow gap in r²SCAN+rVV10 of a compound of Sb, Te, Hg or Tl can be too wide as well as too narrow.", "With spin–orbit coupling a gap in r²SCAN+rVV10 is usually too narrow, so it needn't be nearer the real one than the gap without."], "caution": "Some of these results are doubtful; see the notes after them.", "values": {"refractive_index_at_589_nm": null, "onset_of_direct_absorption_at_1_per_μm_eV": null}, "structure": {"cell": {"a": 4.63, "c": 8.432}, "sites": [["Sr", "2a", 0, 0, 0], ["Pd", "2c", "1/3", "2/3", 0.25], ["Te", "2d", "1/3", "2/3", 0.75]], "relaxed_in": "r²SCAN+rVV10", "starting_structure": "a calculated one from the Alexandria database"}, "ground_state": {"method": "r²SCAN+rVV10", "program": "dft", "energy_above_hull_meV_per_atom": 67, "magnetic_order": "none"}, "notes_on_the_results": {"notes": ["The unshifted direct gap is under 0.15 eV. The dipoles grow as one over that gap, and a shift doesn't shrink them, so the absorption near the edge can be far too high. So none of the figures in these notes is given as a value.", "Optical spectrum by independent particles, in the DFT code with r²SCAN+rVV10, without excitons, local fields, phonons or spin–orbit coupling. Every transition is moved up by 0.38 eV, which makes the least direct gap 0.49 eV, as in HSE06. That is also its band gap.", "The transition across r²SCAN+rVV10's least direct gap, at Γ, is allowed: its Kane energy 2|p|²/m is 3.85 eV, as a mean over polarisations (5.8 across c and 0.00 along c). That is summed over the 2 transitions within about 0.03 eV of the lowest.", "Averaged over polarisations, absorption reaches 1 per μm (10⁴ cm⁻¹) at 0.49 eV, which is at the band gap of 0.49 eV, and 10 per μm at 2.16 eV. At 589 nm (2.10 eV) it is 9.9 per μm.", "Some polarisation reaches 1 per μm at 0.49 eV, and at 2.49 eV all of them do, a spread of 2.00 eV. By axis, it is first reached at 0.49 eV across c and 2.49 eV along c.", "Up to 7 eV, the mean ε₂, smoothed by 0.1 eV, has peaks of 3.3 at 0.7 eV, 15 at 2.8 eV and 6.3 at 5.7 eV.", "With the ions held, the mean permittivity is 11.87 in the static limit, for a long-wave index of 3.45 and a birefringence of 0.846. At 589 nm the mean refractive index is 3.60 (3.69 across c and 3.44 along c), with a birefringence of 0.252. That photon's energy lies above the direct gap, so the index there is the real part of a complex one, and can change fast with the wavelength. The mean index rises by 0.9506 from 656 to 486 nm, for an Abbe number of 2.7, which doesn't count, since the crystal absorbs at or near those wavelengths.", "Sunlight (AM1.5G) offers 66.8 mA/cm² above the band gap of 0.49 eV, of which a film 500 nm thick on a mirror, with no reflection at its front, absorbs 65.8. With only the radiative loss of a perfect absorber with that gap, the film's efficiency would be 14.1%.", "The shift exceeds the gap that it corrects, so the strength of the absorption near the edge is uncertain. If p, d or f levels of Te form a band edge, spin–orbit coupling mixes them, which can shrink the spread between polarisations."], "on_the_method": {"known_error": "Our tests don't cover a spectrum that fails its checks."}}, "run_times": {"this_property": ["HSE06 single point with band energies, 2 runs (6 atoms, 144 k-points): 12 s (bands at 1 k-point) and 27 s (bands at 3 k-points) on 16 vCPUs (AMD EPYC).", "HSE06 single point (6 atoms, 144 k-points): 13 s on 16 vCPUs (Intel Xeon).", "r²SCAN+rVV10 single point with independent-particle optics (6 atoms, 320 k-points, 93 bands, k·p interpolation between the k-points): 39 s on 4 vCPUs (AMD EPYC).", "r²SCAN+rVV10 single point with independent-particle optics (6 atoms, 320 k-points, 1 k-point for the optics, 29 empty bands): 13 s on 4 vCPUs (AMD EPYC).", "Together these used 17 vCPU-minutes."]}}